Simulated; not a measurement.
{"formula": "LaCuZn2Ga", "space_group": "Imm2", "property": "optical response and colour of a metal", "method": {"name": "r²SCAN", "program": "dft", "known_error": "In our tests on 21 metals, its reflectance near 633 nm missed the measured one by 4 percentage points in the median, but by 19 to 28 in copper, TiN and AuAl₂, and in an earlier test by 38 in VN."}, "notes": ["The spectrum is that of independent particles, without local fields or spin–orbit coupling. The free electrons' damping isn't calculated, but taken as 0.1 eV. The transitions between bands are smeared by 0.1 eV, and their lifetimes, which would smooth peaks and dips, are left out.", "A reflectance is a flat surface's at normal incidence, and the colour is that of its mirror reflection in daylight. They and ε are means over polarisations. The film is free-standing and has that mean ε, and the sunlight is AM1.5G. The sphere is far smaller than the wavelength, and a value for a range is a mean over photon energy.", "r²SCAN puts the filled d bands of Cu too high, so any transitions from them begin too low, in a true metal by some tenths of an eV. r²SCAN misplaces the f levels of La, so the transitions from or to them are unreliable.", "The lowest plasmon is taken as the first energy at which ε₁ rises through zero with an ε₂ under 2, or under 5 if that zero is sharp. The strongest peak of energy loss can lie far higher. Over 8 eV ε₁ often grazes zero, so the plasmon can be many eV wide, and another zero could have counted. Its energy hasn't been tested against measurement."], "values": {"unscreened_plasma_energy_of_free_electrons_eV": 4.91, "least_unscreened_plasma_energy_over_polarisations_eV": 4.13, "polarisation_of_plasmon_and_onset": "along b", "lowest_plasmon_eV": 12.88, "interband_onset_eV": null, "reflectance_percent": {"450 nm": 56, "550 nm": 56, "633 nm": 59, "650 nm": 60}, "permittivity_at_633_nm": {"ε1": -5.9, "ε2": 17}, "interband_ε2": {"0.5 eV": 67, "0.75 eV": 54, "1 eV": 38, "1.25 eV": 26, "1.5 eV": 18, "2 eV": 17, "3 eV": 8.0, "5 eV": 7.8}, "plasmonic_quality_−ε1/ε2_at_633_nm": 0.34, "colour_CIELAB": {"L*": 80, "a*": 1, "b*": 1, "C*": 2}, "sunlight_absorbed_by_an_opaque_piece_percent": 36, "daylight_through_a_10_nm_film_percent": 28, "width_of_hyperbolic_range_eV": 0.0, "absorption_of_a_small_sphere_in_water_um2_per_um3": {"400 to 700 nm": 22, "700 to 1350 nm": 5.3}, "mean_interband_ε2_from_800_to_2500_nm": 39}, "structure": {"cell": {"a": 4.269, "b": 4.268, "c": 10.356}, "sites": [["La", "2a", 0, 0, 0], ["Cu", "2a", 0, 0, 0.377], ["Zn", "2a", 0, 0, 0.6141], ["Zn", "2b", 0, 0.5, 0.7526], ["Ga", "2b", 0, 0.5, 0.2546]], "relaxed_in": "r²SCAN", "starting_structure": "a calculated one from the Alexandria database"}, "ground_state": {"method": "r²SCAN", "program": "dft", "energy_above_hull_meV_per_atom": 55, "magnetic_order": "none"}, "notes_on_the_results": {"notes": ["The free electrons' plasma energy is 4.91 eV (5.2 along a, 5.3 along b and 4.1 along c). The plasmon is given for light polarised along b, where the crystal conducts best. That polarisation's ε₁ first rises through zero at 3.16 eV, but with an ε₂ of 6.3 that is too damped to count as a plasmon. The lowest zero that is sharp, or has little loss, is the plasmon at 12.88 eV.", "Up to 8 eV, the mean ε₂ of the transitions between bands has a local peak of 11 at 4.1 eV. For light polarised along b, the ε₂ of the transitions between bands is already over 1 at 0.3 eV, the lowest energy that is looked at, so no onset is given. A clear window, in which it stays under 1 just above the plasmon, is looked for only where the plasmon lies under 5 eV.", "At 633 nm, depending on the polarisation, it reflects 61% along a, 62% along b and 54% along c, a contrast of 7 points by the unrounded values.", "Between 0.5 and 5 eV, a small sphere of it in water absorbs with its most prominent peak at 3.03 eV, where its cross-section for each volume is 42 μm² per μm³ and ε is −2.5 + 6.0i for the polarisation that absorbs most. By 5 eV that cross-section has risen further, to 70. The sphere's plasmon needs ε₁ near −3.5 and a small ε₂.", "From 3.17 eV to 4.17 eV, ε₁ is negative for one polarisation and positive for another, and that is the widest of several such stretches. But to count as hyperbolic it has to be larger in size than ε₂ in both, and no such range is 0.05 eV wide. Within that stretch it comes nearest at 3.96 eV, where ε is −1.4 + 11i along a, 1.6 + 12i along b and −0.12 + 9.3i along c."]}, "run_times": {"this_property": ["r²SCAN single point with independent-particle optics (5 atoms, 600 k-points, 76 bands, k·p interpolation between the k-points): 82 s on 4 vCPUs (AMD EPYC)."]}}